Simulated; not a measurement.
{"formula": "WO3", "space_group": "R-3c", "property": "electric field gradients and quadrupole couplings", "method": {"name": "r²SCAN", "program": "dft", "known_error": "In our tests on 74 crystals, 83 quadrupole couplings of various elements lay typically 10% from the measured ones, and within 25% four times in five, though small ones can be far off."}, "notes": ["The gradients are for atoms at rest. Vzz is the tensor's principal value of largest size. A coupling is the size of eQVzz/h, for the isotope's tabulated quadrupole moment Q (Stone, IAEA, INDC(NDS)-0833, 2021).", "Spin–orbit coupling is left out, which can move the gradients at and beside W. In our tests it moved some heavy elements' by next to nothing, and Bi's in Bi₂Se₃ by over half.", "We haven't compared a gradient at W with measurement, so the known error doesn't cover it.", "The remaining notes are on the crystal's structure and ground state.", "The gap in r²SCAN is typically 20 to 30% too narrow, by our tests.", "With spin–orbit coupling a gap in r²SCAN is usually too narrow, so it needn't be nearer the real one than the gap without."], "caution": "The crystal's structure or ground state is in some doubt; see the notes after the results.", "values": {"sites": {"W": {"Vzz_1e21_V_per_m2": -0.75, "asymmetry": 0.0}, "O": {"Vzz_1e21_V_per_m2": 3.02, "asymmetry": 0.02, "Vzz_axis": "towards a neighbouring W", "isotope": "17O", "quadrupole_coupling_size_MHz": 1.87, "highest_NQR_line_MHz": 0.561}}}, "structure": {"cell": {"a": 5.245, "c": 13.153}, "sites": [["W", "6b", 0, 0, 0], ["O", "18e", 0.4353, 0, 0.25]], "relaxed_in": "r²SCAN", "starting_structure": "a calculated one from the Open Quantum Materials Database"}, "ground_state": {"method": "r²SCAN", "program": "dft", "energy_above_hull_meV_per_atom": 40, "magnetic_order": "none"}, "notes_on_the_results": {"notes": ["Among the atoms of O, Vzz lies along 3 different directions.", "By Löwdin's projections, O's p orbital along the axis of Vzz holds 1.58 electrons, and the two across it 1.64 each on average. These counts move charge from anions to cations, so they compare only between sites with like neighbours, and to about 0.03 electron. In our tests an imbalance of under 0.2 electron followed the gradient poorly.", "The remaining notes are on the crystal's structure and ground state.", "The crystal lies 40 meV per atom above another structure of this formula, a measured one (COD 2106293) in space group P-1."]}, "run_times": {"this_property": ["r²SCAN single point with electric field gradients (8 atoms, 7×7×7 k-mesh): 5 s on 4 vCPUs (AMD EPYC).", "r²SCAN single point (8 atoms, 7×7×7 k-mesh): 5 s on 4 vCPUs (AMD EPYC).", "Together these used 40 vCPU-seconds."]}}